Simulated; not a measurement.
{"formula": "AgHgF4", "space_group": "I4/mcm", "property": "electric field gradients and quadrupole couplings", "method": {"name": "r²SCAN", "program": "dft", "known_error": "These runs use the DFT code's usual PAW data, as the ground state did."}, "notes": ["The gradients are for atoms at rest. Vzz is the tensor's principal value of largest size. A coupling is the size of eQVzz/h, for the isotope's tabulated quadrupole moment Q (Stone, IAEA, INDC(NDS)-0833, 2021).", "Spin–orbit coupling is left out, which can move the gradients at and beside Hg. In our tests it moved some heavy elements' by next to nothing, and Bi's in Bi₂Se₃ by over half.", "We haven't compared a gradient at Hg with measurement, so the known error doesn't cover it.", "The gradients are those of the magnetic state, whose order, uneven filling of the orbitals or slight distortion can give a site a gradient or an asymmetry that the structure's symmetry forbids. Where it makes a site's atoms differ, the largest is given. An NQR line leaves out the hyperfine field of that order, which would split it.", "The remaining notes are on the crystal's structure and ground state.", "r²SCAN can choose the wrong magnetic order, or give one to a crystal that really has none."], "caution": "Some of these results are doubtful; see the notes after them.", "structure": {"cell": {"a": 5.54, "c": 10.976}, "sites": [["Ag", "4d", 0, 0.5, 0], ["Hg", "4a", 0, 0, 0.25], ["F", "16l", 0.196, 0.696, 0.1307]], "relaxed_in": "r²SCAN", "starting_structure": "a calculated one, made by putting other elements into a structure from the Materials Project or the Crystallography Open Database and relaxing it with the learned potential PET-OMat"}, "values": {"sites": {"Ag": {"Vzz_1e21_V_per_m2": -11.7, "asymmetry": 0.15}, "Hg": {"Vzz_1e21_V_per_m2": 3.76, "asymmetry": 0.0, "Vzz_axis": "along c", "isotope": "201Hg", "quadrupole_coupling_size_MHz": 35.2, "highest_NQR_line_MHz": 17.6}, "F": {"Vzz_1e21_V_per_m2": 8.18, "asymmetry": 0.95}}}, "ground_state": {"method": "r²SCAN", "program": "dft", "energy_above_hull_meV_per_atom": 0, "magnetic_order": "antiferromagnetic"}, "notes_on_the_results": {"notes": ["Where the asymmetry is near 1, Vzz's sign and axis say little.", "The remaining notes are on the crystal's structure and ground state.", "Without a U, the gap in r²SCAN of a compound with moments on an open d shell can be several times too narrow."]}, "run_times": {"this_property": ["r²SCAN single point with electric field gradients (24 atoms, 128 k-points, spin-polarised): 2.1 min on 4 vCPUs (Intel Xeon)."]}}